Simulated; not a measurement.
{"step": "CHOH* → CH* + OH*", "face": "ZrSi₂(021)", "about": "Part of a network of reactions for the thermal atomic layer deposition of ZrSi2 on itself. The slab was cut from the crystal at rev-vdW-DF2's lattice (a = 3.698, b = 14.789, c = 3.674 Å), and is 8.9 Å thick, with its lowest 56% of atoms held and Si outermost. In rev-vdW-DF2 it had the lowest surface energy, by only 2.8%, of 36 endings of 9 low-index faces that aren't polar, each in its smallest cell, at chemical potentials midway between those of the film's equilibria with its two neighbouring solids. In rev-vdW-DF2's tests of this slab with Cl, CO and an adatom, a finer k-mesh than the energies' moved an energy of adsorption by up to 0.02 eV (1.3%), a wider cell (where the site was the same) by 0.03 eV (2.3%), and more held layers by 0.10 eV (7.1%), where the percentages are of those energies' mean size. By rev-vdW-DF2's static energies this ending would take up more Si even at the film's Si-poor limit, so a lone fragment here binds to a face that would probably be partly covered.", "method": "Plane-wave PAW DFT in our DFT code. rev-vdW-DF2 made the structures and vibrations, from starts that learned potentials proposed, and r²SCAN+rVV10, optB88-vdW and RPBE are single points on those structures. optB88-vdW is close kin to rev-vdW-DF2, so their agreement shows little, and RPBE has no dispersion, so it binds large fragments too weakly. A star marks what is adsorbed. Each fragment is alone in its cell on a clean face, where a film that grows is crowded and rough. Energies are electronic, with no zero-point energy unless they say so. The slab is Zr18Si36, with its lowest 30 atoms held, in a cell of 0.92 nm² by 25 Å, with a dipole correction. Its k-mesh is 2×2 shifted for structures and 3×3 for energies, which are extrapolated from a Gaussian smearing of 0.2 eV. Each energy had a search for lower electronic states. rev-vdW-DF2's also tested for a magnet, and the other methods have spin only where it found one. Wavenumbers are with the slab held still, so by the reduced mass the stretch of a bond to one of its atoms is too low, by up to about half where that atom is much the lighter. Reactants and products are each at their lowest found, and apart, from runs that aren't among those timed here. Atoms count as bonded within 1.22 times the sum of their covalent radii plus 0.1 Å, and hollows of different stacking aren't told apart.", "search": "The learned potential PET-MAD began 18 scans and 40 guesses with the bonds half made, and refined the lowest, which it also tried at 24 other places. Another learned potential climbed from 32 copies of the lowest tops. DFT tried 4 of the lowest paths, and a lower one may exist. Moves between sites and conformers are taken to be faster than the step. One calculator jumped between all these structures, which is the likely cause of any warning on its trajectory's energy.", "known_errors": ["Against 15 barriers of small molecules on Ru, Rh, Ir and NiAl, derived from measurements (three are those of functionals that match molecular beams, one of them RPBE), the mean absolute error was 0.41 eV (46% of the mean size) in rev-vdW-DF2, 0.50 (55%) in r²SCAN+rVV10, 0.35 (39%) in optB88-vdW and 0.16 (18%) in RPBE. On average rev-vdW-DF2 put the 7 from the gas 0.56 eV (77%) too low, the 5 splittings on the surface 0.29 eV (31%) too low and the 3 recombinations 0.28 eV (22%) too high. In rev-vdW-DF2, 29 differences between them of over 0.2 eV (0.87 on average) were 58% off, and 86% had the right sign. So rev-vdW-DF2 missed our pass mark (0.2 eV and 25%, with differences under 50% off and 85% right in sign). RPBE met it. Trends between faces are barely tested. No measured case had a halogen, a precursor or a large ligand, or was on Mo or a silicide.", "A random 162 steps were searched again on PET-MAD alone, about three times as hard and from another seed. In rev-vdW-DF2 its top was over 0.1 eV lower (about 14% of a typical barrier) in 24, and that much higher in 11. Only 10 of the lower ones were converged saddles that lead to the products, and those were at most 0.5 eV lower.", "As a test of the program alone, VASP made r²SCAN+rVV10 single points on the same structures for 1099 steps of smaller fragments without spin. Its barriers differed from our DFT code's by a mean 0.004 eV (0.6% of their mean size), and by at most 0.03."], "outcome": "The top is a saddle that was converged on DFT's forces, with a negative curvature along its mode. DFT relaxations from its two sides gave the structures before and after it. Those could stop at 0.05 eV/Å, so either may be a shelf and no true minimum.", "top_above_the_reactants_eV": {"rev-vdW-DF2": 0.84, "r²SCAN+rVV10": 1.0, "optB88-vdW": 0.74, "RPBE": 0.88, "range": "0.26 eV, 30% of their mean size (0.26 eV without RPBE)"}, "reaction_energy_eV": {"rev-vdW-DF2": -2.05, "r²SCAN+rVV10": -2.26, "optB88-vdW": -2.07, "RPBE": -2.01, "range": "0.25 eV, 12% of their mean size (0.21 eV without RPBE)", "signs": "agree"}, "rates": {"about": "By transition-state theory, at kT/h over the highest in free energy of the top and the two sides, with no tunnelling, diffusion or count of equivalent paths. Where two fragments meet, a constant is per site, and is to be multiplied by both coverages. The adsorbate's atoms vibrate harmonically on a rigid slab, with imaginary modes and those under 50 cm⁻¹ raised to that, which understates the entropy of what is loosely bound.", "°C": [200, 300, 400], "forward": {"rev-vdW-DF2_zero_point_change_to_the_top_eV": -0.09, "rev-vdW-DF2_prefactor_over_the_top_at_300_°C_per_s": "9.5e+12", "log10_rate_constant_per_s": {"rev-vdW-DF2": [5.0, 6.4, 7.5], "r²SCAN+rVV10": [3.2, 5.0, 6.3], "optB88-vdW": [6.0, 7.3, 8.2], "RPBE": [4.5, 6.0, 7.1], "range": [2.8, 2.3, 1.9], "range_without_RPBE": [2.8, 2.3, 1.9]}}, "backward": {"rev-vdW-DF2_zero_point_change_to_the_top_eV": -0.04, "rev-vdW-DF2_prefactor_over_the_top_at_300_°C_per_s": "1.1e+13", "log10_rate_constant_per_s": {"rev-vdW-DF2": [-17.3, -12.0, -8.2], "r²SCAN+rVV10": [-21.4, -15.3, -11.1], "optB88-vdW": [-16.5, -11.3, -7.6], "RPBE": [-17.4, -12.0, -8.3], "range": [4.9, 4.0, 3.5], "range_without_RPBE": [4.9, 4.0, 3.5]}}}, "in_rev-vdW-DF2": {"apart": {"CHOH*": "C to 1 Si and 1 Zr; O to 1 Zr", "CH*": "C to 2 Si and 2 Zr", "OH*": "O to 1 Si and 1 Zr"}, "along_the_path": {"before": {"eV_against_the_top_on_the_structures_mesh": -0.7, "parting_C1–O3_Å": 1.47, "bonded": "C to 1 Si and 1 Zr; O to 1 Zr"}, "top": {"eV_against_the_top_on_the_structures_mesh": 0.0, "parting_C1–O3_Å": 2.07, "bonded": "C to 1 Si and 2 Zr; O to 1 Zr"}, "after": {"eV_against_the_top_on_the_structures_mesh": -2.13, "parting_C1–O3_Å": 2.82, "bonded": "C to 1 Si and 2 Zr; O to 1 Si and 1 Zr"}}, "at_the_top": {"bonds_to_the_slab_Å": {"C1–Si(s)": [1.82], "C1–Zr(s)": [2.29, 2.66], "O3–Zr(s)": [2.1]}, "own_bonds_Å": {"C1–H2": 1.1, "O3–H4": 0.98}, "bader_charge_e": -1.57, "bader_charges_e": {"C1": -1.17, "H2": 0.09, "O3": -1.04, "H4": 0.55}, "work_function_eV": {"clean": 4.95, "with_it": 4.74}, "d_band_centre_of_the_bonded_atoms_when_clean_eV": 1.31, "largest_move_of_a_slab_atom_Å": 0.4, "wavenumbers_cm-1": "319i 135 187 358 430 525 575 621 681 850 3045 3615", "structure_Å": "C1 0.00 0.00 0.69; H2 -0.04 -0.35 1.73; O3 1.67 1.08 1.27; H4 2.29 0.39 1.58; Zr(s) 1.65 1.45 -0.80; Zr(s) -0.36 -1.49 -1.02; Si(s) -1.17 1.26 0.11"}}, "run_times": ["a search for a fragment's poses with the learned potential PET-MAD (58 atoms): 137 s on 16 vCPUs (AMD EPYC).", "a search for a step's saddles with the learned potential PET-MAD (58 atoms): 444 s on 16 vCPUs (AMD EPYC).", "rev-vdW-DF2 search for a saddle and its ends in our DFT code, with the learned potential PET-MAD choosing the steps, 2 runs (58 atoms): 346 to 407 s each on 16 vCPUs (AMD EPYC, Intel Xeon).", "rev-vdW-DF2 relaxation of a slab in our DFT code (54 atoms): 18 s on 16 vCPUs (AMD EPYC).", "rev-vdW-DF2 single point on a slab in our DFT code, with a search for lower electronic states, 3 runs (54 to 58 atoms): 11 to 162 s each on 16 vCPUs (AMD EPYC).", "r²SCAN+rVV10 single point on a slab in our DFT code, with a search for lower electronic states, 2 runs (54 to 58 atoms): 66 to 105 s each on 16 vCPUs (AMD EPYC, Intel Xeon).", "optB88-vdW single point on a slab in our DFT code, with a search for lower electronic states, 2 runs (54 to 58 atoms): 47 to 50 s each on 16 vCPUs (Intel Xeon).", "RPBE single point on a slab in our DFT code, with a search for lower electronic states, 2 runs (54 to 58 atoms): 16 to 44 s each on 16 vCPUs (AMD EPYC, Intel Xeon).", "searches for saddles and their ends with a learned potential, and not DFT (58 atoms): 25 s on one shared H100.", "rev-vdW-DF2 force constants of an adsorbate by finite differences in our DFT code (58 atoms): 200 s on 16 vCPUs (AMD EPYC)."]}